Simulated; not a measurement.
{"formula": "Cs3RbMn2Br8", "space_group": "P-3m1", "property": "refractive index and optical absorption", "method": {"name": "r²SCAN+U+rVV10 by independent particles, moved to HSE06's gap, without excitons, local fields, phonons or spin–orbit coupling", "program": "dft", "known_error": "We have no test on magnets, and in our tests on 54 other crystals with direct gaps over 1.2 eV, it missed the refractive index measured below the gap by 3% on average."}, "notes": ["In a magnet one shift for all transitions is crude, and those within an ion's own shell, which colour many such crystals, are missing.", "The onsets share the error of HSE06's gap. We have no test on such salts of divalent manganese, and in our tests on ten ionic halides without moments, to which it gave 4 to 6 eV, HSE06 was 1.1 to 2.6 eV narrower than the measured band gap.", "The remaining notes are on the crystal's structure and ground state.", "In our tests on five chlorides and bromides, the gap in r²SCAN with a U was up to 1.5 eV too narrow.", "r²SCAN+U+rVV10 can choose the wrong magnetic order, or give one to a crystal that really has none."], "caution": "The crystal's structure or ground state is in some doubt; see the notes after the results.", "values": {"refractive_index_at_long_wavelengths": 1.67, "electronic_permittivity": 2.8, "refractive_index_at_589_nm": 1.7, "refractive_index_at_589_nm_by_polarisation": {"across c": 1.69, "along c": 1.73}, "birefringence_at_long_wavelengths": 0.044, "birefringence_at_589_nm": 0.048, "abbe_number": 33, "onset_of_direct_absorption_at_1_per_μm_eV": 4.86, "onset_above_band_gap_eV": 0.07, "onset_of_direct_absorption_at_10_per_μm_eV": 5.95, "direct_absorption_at_589_nm_per_μm": 0, "efficiency_of_an_ideal_solar_cell_0.5_μm_thick_by_direct_absorption_percent": 0.0}, "structure": {"cell": {"a": 7.974, "c": 10.251}, "sites": [["Cs", "1a", 0, 0, 0], ["Cs", "2d", "1/3", "2/3", 0.3901], ["Rb", "1b", 0, 0, 0.5], ["Mn", "2d", "1/3", "2/3", 0.8178], ["Br", "2d", "1/3", "2/3", 0.056], ["Br", "6i", 0.1708, 0.8292, 0.7079]], "relaxed_in": "r²SCAN+U+rVV10 (U = 1.7 eV on Mn)", "starting_structure": "a calculated one from the Alexandria database"}, "ground_state": {"method": "r²SCAN+U+rVV10", "program": "dft", "energy_above_hull_meV_per_atom": 84, "magnetic_order": "antiferromagnetic", "kind_of_order_is_decided_in_this_method": false}, "notes_on_the_results": {"notes": ["Every transition is moved up by 0.63 eV, which makes the least direct gap 4.79 eV, as in HSE06. That is also its band gap.", "The transition across r²SCAN+U+rVV10's least direct gap, at Γ, is allowed: its Kane energy 2|p|²/m is 1.66 eV, as a mean over polarisations (2.5 across c and 0.00 along c). That is summed over the 2 transitions within about 0.03 eV of the lowest.", "Some polarisation reaches 1 per μm at 4.82 eV, and at 5.12 eV all of them do, a spread of 0.30 eV. By axis, it is first reached at 4.82 eV across c and 5.12 eV along c.", "Up to 12 eV, the mean ε₂, smoothed by 0.1 eV, has peaks of 2.4 at 6.2 eV, 2.0 at 6.9 eV, 4.0 at 8.3 eV and 3.3 at 9.7 eV.", "The remaining notes are on the crystal's structure and ground state.", "The magnetic order is undecided, since the lowest states are too close to rank with confidence.", "The gap depends on the order: in r²SCAN+U+rVV10 and on the same k-points, another state, with a net moment of 10.0 μB per formula unit, has a gap that is 0.11 eV narrower."]}, "run_times": {"this_property": ["HSE06 single point with band energies (14 atoms, 18 k-points, bands at 2 k-points, spin-polarised): 84 s on 16 vCPUs (Intel Xeon).", "r²SCAN+U+rVV10 single point with independent-particle optics (14 atoms, 100 k-points, 165 bands, k·p interpolation between the k-points, spin-polarised): 2.4 min on 16 vCPUs (Intel Xeon).", "r²SCAN+U+rVV10 single point with independent-particle optics (14 atoms, 100 k-points, 1 k-point for the optics, 53 empty bands, spin-polarised): 1.7 min on 16 vCPUs (Intel Xeon).", "Together these used 88 vCPU-minutes."]}}